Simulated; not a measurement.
{"formula": "ZrAuZn", "space_group": "P-6m2", "property": "optical response and colour of a metal", "method": {"name": "r²SCAN", "program": "dft", "known_error": "In our tests on 21 metals, its reflectance near 633 nm missed the measured one by 4 percentage points in the median, but by 19 to 28 in copper, TiN and AuAl₂, and in an earlier test by 38 in VN."}, "notes": ["The spectrum is that of independent particles, without local fields or spin–orbit coupling. The free electrons' damping isn't calculated, but taken as 0.1 eV. The transitions between bands are smeared by 0.1 eV, and their lifetimes, which would smooth peaks and dips, are left out.", "A reflectance is a flat surface's at normal incidence, and the colour is that of its mirror reflection in daylight. They and ε are means over polarisations. The film is free-standing and has that mean ε, and the sunlight is AM1.5G. The sphere is far smaller than the wavelength, and a value for a range is a mean over photon energy.", "r²SCAN puts the filled d bands of Au too high, so any transitions from them begin too low, in a true metal by some tenths of an eV.", "The lowest plasmon is taken as the first energy at which ε₁ rises through zero with an ε₂ under 2, or under 5 if that zero is sharp. The strongest peak of energy loss can lie far higher. Over 8 eV ε₁ often grazes zero, so the plasmon can be many eV wide, and another zero could have counted. Its energy hasn't been tested against measurement."], "values": {"unscreened_plasma_energy_of_free_electrons_eV": 5.23, "least_unscreened_plasma_energy_over_polarisations_eV": 3.69, "polarisation_of_plasmon_and_onset": "along c", "lowest_plasmon_eV": 13.08, "interband_onset_eV": null, "reflectance_percent": {"450 nm": 56, "550 nm": 59, "633 nm": 61, "650 nm": 61}, "permittivity_at_633_nm": {"ε1": -3.9, "ε2": 22}, "interband_ε2": {"0.5 eV": 55, "0.75 eV": 42, "1 eV": 26, "1.25 eV": 25, "1.5 eV": 21, "2 eV": 21, "3 eV": 11, "5 eV": 6.9}, "plasmonic_quality_−ε1/ε2_at_633_nm": 0.18, "colour_CIELAB": {"L*": 82, "a*": 1, "b*": 3, "C*": 3}, "sunlight_absorbed_by_an_opaque_piece_percent": 39, "daylight_through_a_10_nm_film_percent": 23, "width_of_hyperbolic_range_eV": 0.0, "absorption_of_a_small_sphere_in_water_um2_per_um3": {"400 to 700 nm": 15, "700 to 1350 nm": 4.8}, "mean_interband_ε2_from_800_to_2500_nm": 33}, "structure": {"cell": {"a": 4.522, "c": 2.994}, "sites": [["Zr", "1a", 0, 0, 0], ["Au", "1d", "1/3", "2/3", 0.5], ["Zn", "1f", "2/3", "1/3", 0.5]], "relaxed_in": "r²SCAN", "starting_structure": "a calculated one, made by putting other elements into a structure from the Materials Project or the Crystallography Open Database and relaxing it with the learned potential PET-OMat"}, "ground_state": {"method": "r²SCAN", "program": "dft", "energy_above_hull_meV_per_atom": 34, "magnetic_order": "none"}, "notes_on_the_results": {"notes": ["The free electrons' plasma energy is 5.23 eV (3.7 across c and 7.4 along c). The plasmon is given for light polarised along c, where the crystal conducts best. That polarisation's ε₁ first rises through zero at 4.05 eV, but with an ε₂ of 5.1 that is too damped to count as a plasmon. The lowest zero that is sharp, or has little loss, is the plasmon at 13.08 eV.", "Up to 8 eV, the mean ε₂ of the transitions between bands has local peaks of 57 at 0.6 eV, 10 at 4.3 eV and 11 at 5.6 eV. For light polarised along c, the ε₂ of the transitions between bands is already over 1 at 0.3 eV, the lowest energy that is looked at, so no onset is given. A clear window, in which it stays under 1 just above the plasmon, is looked for only where the plasmon lies under 5 eV.", "At 633 nm, by axis, ε is 5.4 + 24i across c and −23 + 19i along c. Depending on the polarisation, it reflects 53% across c and 78% along c, a contrast of 25 points.", "Between 0.5 and 5 eV, a small sphere of it in water absorbs with its most prominent peak at 3.84 eV, where its cross-section for each volume is 58 μm² per μm³ and ε is −2.7 + 4.0i for the polarisation that absorbs most. The sphere's plasmon needs ε₁ near −3.5 and a small ε₂.", "From 1.02 eV to 2.47 eV, ε₁ is negative for one polarisation and positive for another, and that is the widest of several such stretches. But to count as hyperbolic it has to be larger in size than ε₂ in both, and no such range is 0.05 eV wide. Within that stretch it comes nearest at 1.55 eV, where ε is 10 + 19i across c and −18 + 31i along c.", "The remaining notes are on the crystal's structure and ground state.", "The crystal lies 34 meV per atom above another structure of this formula, one from Alexandria in space group P6_3/mmc."]}, "run_times": {"this_property": ["r²SCAN single point with independent-particle optics (3 atoms, 1,500 k-points, 22 empty bands, k·p interpolation between the k-points): 13 min on 4 vCPUs (AMD EPYC)."]}}